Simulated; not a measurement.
{"formula": "C9H9ClO3", "space_group": "P2_1", "property": "refractive index and optical absorption", "method": {"name": "r²SCAN+rVV10 by independent particles, moved to HSE06's gap, without excitons, local fields, phonons or spin–orbit coupling", "program": "dft", "known_error": "In our tests on three crystals of molecules or rare-gas atoms the refractive index was 6 to 9% too high, partly because their relaxed cells are denser than the measured ones."}, "notes": ["Local fields, which are strong in a molecule or a molecular ion, would lower the index most along its bonds, and can halve the birefringence, though they hardly changed a carbonate's.", "The onsets rest on HSE06's gap, which is too narrow in such crystals, and leave out excitons, which lower a real edge and so take back much of that error, or reverse it. In our two tests, that gap lay 0.3 and 0.4 eV above the measured edge of absorption.", "The remaining notes are on the crystal's structure and ground state.", "In a crystal of molecules, the gap in r²SCAN+rVV10 was typically 35 to 45% narrower than by G₀W₀ in our tests."], "values": {"refractive_index_at_long_wavelengths": 1.71, "electronic_permittivity": 2.93, "refractive_index_at_589_nm": 1.74, "refractive_index_at_589_nm_by_polarisation": {"along b": 1.58, "at 30° from a": 1.77, "at 45° from c": 1.86}, "birefringence_at_long_wavelengths": 0.251, "birefringence_at_589_nm": 0.281, "abbe_number": 29, "onset_of_direct_absorption_at_1_per_μm_eV": 4.41, "onset_above_band_gap_eV": 0.11, "onset_of_direct_absorption_at_10_per_μm_eV": 4.82, "direct_absorption_at_589_nm_per_μm": 0, "efficiency_of_an_ideal_solar_cell_0.5_μm_thick_by_direct_absorption_percent": 0.0}, "structure": {"cell": {"a": 6.169, "b": 6.873, "c": 10.479, "beta": 104.33}, "sites": [["C", "2a", 0.009, 0, 0.0097], ["C", "2a", 0.0218, 0.0444, 0.882], ["C", "2a", 0.0867, 0.4278, 0.4135], ["C", "2a", 0.179, 0.5878, 0.3418], ["C", "2a", 0.195, 0.0194, 0.114], ["C", "2a", 0.2249, 0.1007, 0.858], ["C", "2a", 0.3956, 0.0817, 0.09], ["C", "2a", 0.4128, 0.1204, 0.9631], ["C", "2a", 0.4216, 0.6256, 0.4129], ["H", "2a", 0.0682, 0.1526, 0.432], ["H", "2a", 0.0793, 0.7188, 0.3439], ["H", "2a", 0.1489, 0.452, 0.9739], ["H", "2a", 0.1836, 0.99, 0.2135], ["H", "2a", 0.242, 0.1325, 0.7598], ["H", "2a", 0.4369, 0.6557, 0.5168], ["H", "2a", 0.43, 0.667, 0.0551], ["H", "2a", 0.4826, 0.7514, 0.3683], ["H", "2a", 0.4763, 0.999, 0.5961], ["O", "2a", -0.0057, 0.461, 0.5026], ["O", "2a", 0.1242, 0.2525, 0.3771], ["O", "2a", 0.1766, 0.5335, 0.2112], ["Cl", "2a", 0.3705, 0.6066, 0.7781]], "relaxed_in": "r²SCAN+rVV10", "starting_structure": "a measured one from the Crystallography Open Database"}, "ground_state": {"method": "r²SCAN+rVV10", "program": "dft", "energy_above_hull_meV_per_atom": 217, "magnetic_order": "none"}, "notes_on_the_results": {"notes": ["Every transition is moved up by 0.91 eV, which makes the least direct gap 4.32 eV, as in HSE06. That is also its band gap, to within 0.02 eV.", "The transition across r²SCAN+rVV10's least direct gap, at Γ, is weak: its Kane energy 2|p|²/m is 0.10 eV, as a mean over polarisations. The first transition at that point whose mean Kane energy is 1 eV or more lies 1.39 eV higher.", "Some polarisation reaches 1 per μm at 4.32 eV, and at 4.71 eV all of them do, a spread of 0.39 eV. The first polarisation lies at 6° from a and the last at 40° from c, 70° apart.", "Up to 11 eV, the mean ε₂, smoothed by 0.1 eV, has 5 peaks, of which the lowest in energy and the most prominent are 5.7 at 5.7 eV, 3.6 at 6.7 eV, 1.4 at 7.8 eV and 2.2 at 10.5 eV."]}, "run_times": {"this_property": ["HSE06 single point with band energies (44 atoms, 12 k-points, bands at 7 k-points): 31 s on 16 vCPUs (AMD EPYC).", "r²SCAN+rVV10 single point with independent-particle optics (44 atoms, 40 k-points, 176 bands, k·p interpolation between the k-points): 43 s on 16 vCPUs (AMD EPYC).", "r²SCAN+rVV10 single point with independent-particle optics (44 atoms, 40 k-points, 1 k-point for the optics, 62 empty bands): 31 s on 16 vCPUs (AMD EPYC).", "Together these used 28 vCPU-minutes."]}}